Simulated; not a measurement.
{"material": "amorphous Zr₀.₇Si₀.₃O₁.₄₅N₀.₃₆ on GaN", "family": "amorphous insulators on GaN and silicon carbide", "design": {"channel": "GaN", "host": "Zr", "guest": "Si", "share": 0.3, "nitrogen": 0.2}, "what": "one periodic stack of amorphous Zr₀.₇Si₀.₃O₁.₄₅N₀.₃₆ and GaN(0001), with two interfaces", "formula": "Ga120Zr28H18N136O65Si12", "method": "Quenched from the melt with the learned potential PET-MAD, and partly relaxed in r²SCAN with the channel's inner planes held. The barriers use this stack's line-up, HSE06 edges for the channel, and dielectric-dependent PBE0 edges for the vibrating glass. The channel is two mirrored halves, whose backs are capped with hydrogen and face each other across a gap.", "check_against_measurements": {"summary": "Barriers for holes were compared with 18 photoemission values from three groups, mostly of simple oxides on GaN. A change of insulator within one group's values was 0.63 eV off, against 1.03 eV for predicting no change, but among the metal oxides alone it was hardly better than predicting no change. Barriers for electrons failed the same check (1.6 eV off, no better than no change), and oxynitrides, the interface's own dipole and the other properties are unchecked.", "properties": {"barrier for holes": {"bar": "missed, with an error in a change of 0.63 eV, where 0.5 was allowed and predicting no change gives 1.03", "least_change_taken_as_resolved": "0.65 eV"}}, "failed": {"barrier for electrons": "an error in a change of 1.63 eV, against a bar of 0.50 and 1.60 for predicting no change"}}, "known_limit": "Against 12 measured cases on GaN and SiC, ten of this method's conduction edges were within about 0.8 eV, as often high as low. MgO's was about 3 eV too low, and that of an oxide of Al and Ti 1.5 eV too high. So a change in the barrier for electrons between insulators was no better than predicting none.", "caveats": ["By our own rule, a cell is partly crystallised if its cations' strongest Bragg peak is over half a perfect crystal's. Glassy ones have 0.15 to 0.4 of it, and some lie between.", "The hybrid's gaps of these glasses can miss those of real films by about 2 eV either way. Silica's is 9.9 eV against a measured 8.9 (Afanas'ev and Stesmans, 2000), and MgO's barriers on GaN are 2.3 eV for holes and 0.1 for electrons, against a measured 1.2 and 2.8 (Supardan and colleagues, 2019)."], "against_photoemission": "This very pair wasn't compared. In the check's ZrO₂ on GaN, the insulator's conduction edge over the channel's valence edge is 0.32 eV below one group's measured value, and the barrier for holes is 0.75 eV above one group's measured value. Nitrogen moves the valence edge, and this design may miss by another amount.", "quench_ps": 13.8, "partly_crystallised": false, "strongest_bragg_peak_of_the_cations": 0.322, "barriers_ev": {"electrons": 1.326, "holes": 0.252}, "r2scan_gap_at_one_k_point_ev": 2.32, "largest_force_left_ev_angstrom": 0.041, "structure_from_learned_potential": {"lattice_angstrom": [[9.567, 5.524, 0.0], [-9.567, 5.524, 0.0], [0.0, 0.0, 46.352]], "sites_fractional": [["Ga", 0.9976, 0.4993, 0.6043], ["Ga", 0.1612, 0.8259, 0.6045], ["Ga", 0.9983, 0.0023, 0.605], ["Ga", 0.1618, 0.3314, 0.6055], ["Ga", 0.3325, 0.6643, 0.6041], ["Ga", 0.3234, 0.1614, 0.6075], ["Ga", 0.4989, 0.4944, 0.6069], ["Ga", 0.6606, 0.8323, 0.6067], ["Ga", 0.499, 0.9979, 0.6016], ["Ga", 0.6612, 0.3313, 0.6021], ["Ga", 0.8344, 0.6709, 0.6053], ["Ga", 0.8303, 0.168, 0.6047], ["N", 0.1662, 0.6626, 0.5906], ["N", 0.3284, 0.9976, 0.5928], ["N", 0.165, 0.1669, 0.5912], ["N", 0.3335, 0.4976, 0.5916], ["N", 0.4975, 0.8299, 0.5902], ["N", 0.4904, 0.3258, 0.5914], ["N", 0.6648, 0.6665, 0.5928], ["N", 0.8279, 0.9985, 0.5929], ["N", 0.6665, 0.167, 0.5893], ["N", 0.8296, 0.5019, 0.5917], ["N", 0.9987, 0.8354, 0.591], ["N", 0.9955, 0.3311, 0.5906], ["Ga", 0.1671, 0.666, 0.5488], ["Ga", 0.3322, 0.0004, 0.5496], ["Ga", 0.1671, 0.1672, 0.5494], ["Ga", 0.3335, 0.4994, 0.5496], ["Ga", 0.5, 0.8321, 0.5486], ["Ga", 0.4975, 0.3322, 0.5493], ["Ga", 0.6661, 0.6665, 0.55], ["Ga", 0.8323, 0.9996, 0.5498], ["Ga", 0.6676, 0.167, 0.5481], ["Ga", 0.8333, 0.5008, 0.5492], ["Ga", 0.9997, 0.8337, 0.5492], ["Ga", 0.9997, 0.3329, 0.549], ["N", 0.0, 0.5, 0.5355], ["N", 0.1667, 0.8333, 0.5355], ["N", 0.0, 0.0, 0.5355], ["N", 0.1667, 0.3333, 0.5355], ["N", 0.3333, 0.6667, 0.5355], ["N", 0.3333, 0.1667, 0.5355], ["N", 0.5, 0.5, 0.5355], ["N", 0.6667, 0.8333, 0.5355], ["N", 0.5, 0.0, 0.5355], ["N", 0.6667, 0.3333, 0.5355], ["N", 0.8333, 0.6667, 0.5355], ["N", 0.8333, 0.1667, 0.5355], ["Ga", 0.0, 0.5, 0.4933], ["Ga", 0.1667, 0.8333, 0.4933], ["Ga", 0.0, 0.0, 0.4933], ["Ga", 0.1667, 0.3333, 0.4933], ["Ga", 0.3333, 0.6667, 0.4933], ["Ga", 0.3333, 0.1667, 0.4933], ["Ga", 0.5, 0.5, 0.4933], ["Ga", 0.6667, 0.8333, 0.4933], ["Ga", 0.5, 0.0, 0.4933], ["Ga", 0.6667, 0.3333, 0.4933], ["Ga", 0.8333, 0.6667, 0.4933], ["Ga", 0.8333, 0.1667, 0.4933], ["N", 0.1667, 0.6667, 0.4794], ["N", 0.3333, 1.0, 0.4794], ["N", 0.1667, 0.1667, 0.4794], ["N", 0.3333, 0.5, 0.4794], ["N", 0.5, 0.8333, 0.4794], ["N", 0.5, 0.3333, 0.4794], ["N", 0.6667, 0.6667, 0.4794], ["N", 0.8333, 1.0, 0.4794], ["N", 0.6667, 0.1667, 0.4794], ["N", 0.8333, 0.5, 0.4794], ["N", 0.0, 0.8333, 0.4794], ["N", 1.0, 0.3333, 0.4794], ["Ga", 0.1667, 0.6667, 0.4372], ["Ga", 0.3333, 1.0, 0.4372], ["Ga", 0.1667, 0.1667, 0.4372], ["Ga", 0.3333, 0.5, 0.4372], ["Ga", 0.5, 0.8333, 0.4372], ["Ga", 0.5, 0.3333, 0.4372], ["Ga", 0.6667, 0.6667, 0.4372], ["Ga", 0.8333, 1.0, 0.4372], ["Ga", 0.6667, 0.1667, 0.4372], ["Ga", 0.8333, 0.5, 0.4372], ["Ga", 0.0, 0.8333, 0.4372], ["Ga", 1.0, 0.3333, 0.4372], ["N", 0.0, 0.5, 0.4234], ["N", 0.1667, 0.8333, 0.4234], ["N", 0.0, 0.0, 0.4234], ["N", 0.1667, 0.3333, 0.4234], ["N", 0.3333, 0.6667, 0.4234], ["N", 0.3333, 0.1667, 0.4234], ["N", 0.5, 0.5, 0.4234], ["N", 0.6667, 0.8333, 0.4234], ["N", 0.5, 0.0, 0.4234], ["N", 0.6667, 0.3333, 0.4234], ["N", 0.8333, 0.6667, 0.4234], ["N", 0.8333, 0.1667, 0.4234], ["Ga", 0.0, 0.5, 0.3812], ["Ga", 0.1667, 0.8333, 0.3812], ["Ga", 0.0, 0.0, 0.3812], ["Ga", 0.1667, 0.3333, 0.3812], ["Ga", 0.3333, 0.6667, 0.3812], ["Ga", 0.3333, 0.1667, 0.3812], ["Ga", 0.5, 0.5, 0.3812], ["Ga", 0.6667, 0.8333, 0.3812], ["Ga", 0.5, 0.0, 0.3812], ["Ga", 0.6667, 0.3333, 0.3812], ["Ga", 0.8333, 0.6667, 0.3812], ["Ga", 0.8333, 0.1667, 0.3812], ["N", 0.1667, 0.6667, 0.3674], ["N", 0.3333, 1.0, 0.3674], ["N", 0.1667, 0.1667, 0.3674], ["N", 0.3333, 0.5, 0.3674], ["N", 0.5, 0.8333, 0.3674], ["N", 0.5, 0.3333, 0.3674], ["N", 0.6667, 0.6667, 0.3674], ["N", 0.8333, 1.0, 0.3674], ["N", 0.6667, 0.1667, 0.3674], ["N", 0.8333, 0.5, 0.3674], ["N", 0.0, 0.8333, 0.3674], ["N", 1.0, 0.3333, 0.3674], ["H", 0.3333, 1.0, 0.3454], ["H", 0.1667, 0.1667, 0.3454], ["H", 0.3333, 0.5, 0.3454], ["H", 0.5, 0.8333, 0.3454], ["H", 0.6667, 0.6667, 0.3454], ["H", 0.6667, 0.1667, 0.3454], ["H", 0.8333, 0.5, 0.3454], ["H", 0.0, 0.8333, 0.3454], ["H", 1.0, 0.3333, 0.3454], ["Ga", 0.0008, 0.5073, 0.9991], ["Ga", 0.17, 0.8385, 0.001], ["Ga", 0.0095, 0.0053, 0.0023], ["Ga", 0.1708, 0.3415, 0.9997], ["Ga", 0.3351, 0.6723, 0.9997], ["Ga", 0.3391, 0.1744, 0.0016], ["Ga", 0.5018, 0.5066, 0.9997], ["Ga", 0.6667, 0.8404, 0.0002], ["Ga", 0.5038, 0.0046, 0.9986], ["Ga", 0.6718, 0.3433, 1.0], ["Ga", 0.836, 0.6763, 0.0002], ["Ga", 0.8379, 0.1726, 0.0009], ["N", 0.1686, 0.6704, 0.0138], ["N", 0.3381, 0.006, 0.0139], ["N", 0.1731, 0.1765, 0.0141], ["N", 0.3363, 0.5066, 0.0138], ["N", 0.5005, 0.8384, 0.0138], ["N", 0.505, 0.3418, 0.0142], ["N", 0.6671, 0.6736, 0.0132], ["N", 0.8376, 0.0043, 0.0139], ["N", 0.6695, 0.1729, 0.0125], ["N", 0.8363, 0.5082, 0.0141], ["N", 0.0042, 0.837, 0.0149], ["N", 0.0032, 0.3407, 0.0138], ["Ga", 0.1669, 0.6667, 0.0559], ["Ga", 0.3343, 0.0005, 0.056], ["Ga", 0.1679, 0.1686, 0.0563], ["Ga", 0.3339, 0.5009, 0.0559], ["Ga", 0.4998, 0.8338, 0.0559], ["Ga", 0.5011, 0.3349, 0.0561], ["Ga", 0.6667, 0.6674, 0.0557], ["Ga", 0.8336, 0.0003, 0.0561], ["Ga", 0.6666, 0.1673, 0.0555], ["Ga", 0.8341, 0.5011, 0.0559], ["Ga", 0.0005, 0.8331, 0.0566], ["Ga", 0.0008, 0.3348, 0.0559], ["N", 0.0, 0.5, 0.0698], ["N", 0.1667, 0.8333, 0.0698], ["N", 0.0, 0.0, 0.0698], ["N", 0.1667, 0.3333, 0.0698], ["N", 0.3333, 0.6667, 0.0698], ["N", 0.3333, 0.1667, 0.0698], ["N", 0.5, 0.5, 0.0698], ["N", 0.6667, 0.8333, 0.0698], ["N", 0.5, 0.0, 0.0698], ["N", 0.6667, 0.3333, 0.0698], ["N", 0.8333, 0.6667, 0.0698], ["N", 0.8333, 0.1667, 0.0698], ["Ga", 0.0, 0.5, 0.1121], ["Ga", 0.1667, 0.8333, 0.1121], ["Ga", 0.0, 0.0, 0.1121], ["Ga", 0.1667, 0.3333, 0.1121], ["Ga", 0.3333, 0.6667, 0.1121], ["Ga", 0.3333, 0.1667, 0.1121], ["Ga", 0.5, 0.5, 0.1121], ["Ga", 0.6667, 0.8333, 0.1121], ["Ga", 0.5, 0.0, 0.1121], ["Ga", 0.6667, 0.3333, 0.1121], ["Ga", 0.8333, 0.6667, 0.1121], ["Ga", 0.8333, 0.1667, 0.1121], ["N", 0.1667, 0.6667, 0.1259], ["N", 0.3333, 1.0, 0.1259], ["N", 0.1667, 0.1667, 0.1259], ["N", 0.3333, 0.5, 0.1259], ["N", 0.5, 0.8333, 0.1259], ["N", 0.5, 0.3333, 0.1259], ["N", 0.6667, 0.6667, 0.1259], ["N", 0.8333, 1.0, 0.1259], ["N", 0.6667, 0.1667, 0.1259], ["N", 0.8333, 0.5, 0.1259], ["N", 0.0, 0.8333, 0.1259], ["N", 1.0, 0.3333, 0.1259], ["Ga", 0.1667, 0.6667, 0.1681], ["Ga", 0.3333, 1.0, 0.1681], ["Ga", 0.1667, 0.1667, 0.1681], ["Ga", 0.3333, 0.5, 0.1681], ["Ga", 0.5, 0.8333, 0.1681], ["Ga", 0.5, 0.3333, 0.1681], ["Ga", 0.6667, 0.6667, 0.1681], ["Ga", 0.8333, 1.0, 0.1681], ["Ga", 0.6667, 0.1667, 0.1681], ["Ga", 0.8333, 0.5, 0.1681], ["Ga", 0.0, 0.8333, 0.1681], ["Ga", 1.0, 0.3333, 0.1681], ["N", 0.0, 0.5, 0.1819], ["N", 0.1667, 0.8333, 0.1819], ["N", 0.0, 0.0, 0.1819], ["N", 0.1667, 0.3333, 0.1819], ["N", 0.3333, 0.6667, 0.1819], ["N", 0.3333, 0.1667, 0.1819], ["N", 0.5, 0.5, 0.1819], ["N", 0.6667, 0.8333, 0.1819], ["N", 0.5, 0.0, 0.1819], ["N", 0.6667, 0.3333, 0.1819], ["N", 0.8333, 0.6667, 0.1819], ["N", 0.8333, 0.1667, 0.1819], ["Ga", 0.0, 0.5, 0.2241], ["Ga", 0.1667, 0.8333, 0.2241], ["Ga", 0.0, 0.0, 0.2241], ["Ga", 0.1667, 0.3333, 0.2241], ["Ga", 0.3333, 0.6667, 0.2241], ["Ga", 0.3333, 0.1667, 0.2241], ["Ga", 0.5, 0.5, 0.2241], ["Ga", 0.6667, 0.8333, 0.2241], ["Ga", 0.5, 0.0, 0.2241], ["Ga", 0.6667, 0.3333, 0.2241], ["Ga", 0.8333, 0.6667, 0.2241], ["Ga", 0.8333, 0.1667, 0.2241], ["N", 0.1667, 0.6667, 0.2379], ["N", 0.3333, 1.0, 0.2379], ["N", 0.1667, 0.1667, 0.2379], ["N", 0.3333, 0.5, 0.2379], ["N", 0.5, 0.8333, 0.2379], ["N", 0.5, 0.3333, 0.2379], ["N", 0.6667, 0.6667, 0.2379], ["N", 0.8333, 1.0, 0.2379], ["N", 0.6667, 0.1667, 0.2379], ["N", 0.8333, 0.5, 0.2379], ["N", 0.0, 0.8333, 0.2379], ["N", 1.0, 0.3333, 0.2379], ["H", 0.3333, 1.0, 0.2599], ["H", 0.1667, 0.1667, 0.2599], ["H", 0.3333, 0.5, 0.2599], ["H", 0.5, 0.8333, 0.2599], ["H", 0.6667, 0.6667, 0.2599], ["H", 0.6667, 0.1667, 0.2599], ["H", 0.8333, 0.5, 0.2599], ["H", 0.0, 0.8333, 0.2599], ["H", 1.0, 0.3333, 0.2599], ["O", 0.0252, 0.0055, 0.9629], ["Zr", 0.5487, 0.8838, 0.9263], ["O", 0.3433, 0.3496, 0.9121], ["O", 0.1853, 0.493, 0.6948], ["N", 0.1505, 0.3411, 0.6453], ["O", 0.7867, 0.6933, 0.8672], ["O", 0.142, 0.705, 0.787], ["O", 0.6722, 0.8792, 0.9605], ["O", 0.4853, 0.6975, 0.9106], ["O", 0.8138, 0.4744, 0.8586], ["O", 0.9072, 0.2529, 0.7935], ["N", 0.882, 0.3305, 0.8957], ["Zr", 0.8745, 0.0055, 0.9433], ["Zr", 0.1736, 0.687, 0.9329], ["Zr", 0.8092, 0.8791, 0.8674], ["N", 0.6738, 0.4581, 0.9042], ["O", 0.6858, 0.0773, 0.9012], ["O", 0.485, 0.497, 0.9593], ["Si", 0.8549, 0.1641, 0.8914], ["Si", 0.0051, 0.7425, 0.6648], ["O", 0.4119, 0.636, 0.7531], ["Zr", 0.6762, 0.6518, 0.6744], ["N", 0.3062, 0.1453, 0.8602], ["Zr", 0.0152, 0.4605, 0.7849], ["O", 0.4968, 0.1792, 0.9127], ["O", 0.1934, 0.3134, 0.8578], ["Zr", 0.4808, 0.2287, 0.7597], ["Zr", 0.3667, 0.3104, 0.8359], ["Si", 0.6468, 0.15, 0.654], ["N", 0.1201, 0.1233, 0.7001], ["Zr", 0.2302, 0.5844, 0.7327], ["O", 0.2418, 0.7801, 0.7331], ["Si", 0.4398, 0.6132, 0.7865], ["O", 0.4547, 0.229, 0.8061], ["O", 0.3526, 0.8618, 0.9132], ["O", 0.7965, 0.7933, 0.7039], ["O", 0.3632, 0.3619, 0.6968], ["O", 0.5556, 0.4512, 0.8521], ["O", 0.1789, 0.7417, 0.8554], ["Zr", 0.8312, 0.468, 0.7176], ["O", 0.1424, 0.9187, 0.8188], ["N", 0.5074, 0.4748, 0.6474], ["N", 0.2887, 0.2525, 0.7524], ["N", 0.1673, 0.5172, 0.9094], ["Si", 0.1317, 0.0572, 0.667], ["O", 0.0231, 0.989, 0.8662], ["O", 0.5934, 0.1612, 0.6857], ["O", 0.6698, 0.4785, 0.6921], ["N", 0.0022, 0.5626, 0.747], ["O", 0.6541, 0.9286, 0.7908], ["Zr", 0.4555, 0.9999, 0.7172], ["Si", 0.2781, 0.2185, 0.7169], ["O", 0.8655, 0.1744, 0.961], ["Zr", 0.6674, 0.2659, 0.8864], ["O", 0.6392, 0.8158, 0.6476], ["O", 0.409, 0.0292, 0.7577], ["Si", 0.6857, 0.8279, 0.8104], ["Zr", 0.1796, 0.1828, 0.8928], ["O", 0.1909, 0.8462, 0.961], ["O", 0.9768, 0.4827, 0.6432], ["O", 0.0123, 0.0282, 0.6439], ["Zr", 0.9651, 0.9365, 0.7232], ["Zr", 0.041, 0.9771, 0.7919], ["O", 0.5419, 0.0005, 0.6398], ["Zr", 0.1727, 0.9382, 0.8631], ["O", 0.1774, 0.3702, 0.9597], ["Zr", 0.021, 0.5357, 0.8753], ["N", 0.9954, 0.5155, 0.9578], ["Si", 0.2249, 0.322, 0.7761], ["Si", 0.4929, 0.7784, 0.6659], ["O", 0.8561, 0.889, 0.8131], ["Zr", 0.9993, 0.3604, 0.6684], ["Zr", 0.8459, 0.5573, 0.9363], ["O", 0.6697, 0.3675, 0.7455], ["O", 0.7608, 0.8943, 0.9074], ["Zr", 0.5035, 0.3008, 0.676], ["O", 0.4481, 0.8608, 0.6875], ["O", 0.808, 0.1872, 0.6465], ["O", 0.3674, 0.1826, 0.9617], ["O", 0.4989, 0.9962, 0.9585], ["N", 0.138, 0.1985, 0.803], ["O", 0.6038, 0.676, 0.7947], ["N", 0.9862, 0.1628, 0.9108], ["Zr", 0.3365, 0.0145, 0.9369], ["O", 0.867, 0.1189, 0.8579], ["O", 0.9587, 0.6328, 0.6905], ["Zr", 0.5109, 0.3509, 0.9356], ["O", 0.4274, 0.9817, 0.8225], ["O", 0.4994, 0.6607, 0.6875], ["O", 0.3367, 0.6742, 0.9591], ["O", 0.1247, 0.7723, 0.6419], ["O", 0.3684, 0.4436, 0.7947], ["O", 0.6224, 0.2766, 0.6406], ["Zr", 0.0136, 0.3546, 0.9366], ["Zr", 0.0255, 0.2571, 0.831], ["N", 0.4, 0.1657, 0.7122], ["O", 0.679, 0.3802, 0.9602], ["O", 0.3634, 0.6705, 0.6443], ["O", 0.8791, 0.3331, 0.7038], ["O", 0.8544, 0.7018, 0.6465], ["N", 0.151, 0.4209, 0.7645], ["O", 0.0598, 0.4571, 0.83], ["O", 0.6432, 0.0482, 0.7328], ["O", 0.1932, 0.0129, 0.9081], ["O", 0.9116, 0.0239, 0.7558], ["Si", 0.7047, 0.527, 0.8694], ["O", 0.6414, 0.8297, 0.8432], ["Zr", 0.3472, 0.5286, 0.9309], ["Zr", 0.2833, 0.789, 0.8186], ["Zr", 0.3294, 0.4728, 0.6659], ["O", 0.6183, 0.2019, 0.8467], ["O", 0.8363, 0.6928, 0.9607], ["O", 0.3715, 0.6775, 0.8082], ["Zr", 0.7554, 0.0899, 0.767], ["Si", 0.5396, 0.1447, 0.8164], ["N", 0.0467, 0.8597, 0.7546], ["Si", 0.1036, 0.7423, 0.7539], ["N", 0.0095, 0.6582, 0.9057], ["O", 0.0723, 0.8963, 0.6813], ["O", 0.2902, 0.1381, 0.6502], ["O", 0.638, 0.1748, 0.7885]]}, "structure_after_r2scan": {"lattice_angstrom": [[9.567, 5.524, 0.0], [-9.567, 5.524, 0.0], [0.0, 0.0, 46.352]], "sites_fractional": [["Ga", 0.9975, 0.4966, 0.6046], ["Ga", 0.161, 0.8229, 0.6049], ["Ga", 0.9987, 0.9998, 0.6053], ["Ga", 0.1619, 0.3289, 0.6059], ["Ga", 0.3328, 0.6616, 0.6043], ["Ga", 0.3232, 0.1582, 0.6078], ["Ga", 0.4991, 0.4911, 0.6073], ["Ga", 0.6607, 0.8296, 0.607], ["Ga", 0.4988, 0.9952, 0.6019], ["Ga", 0.6611, 0.3282, 0.6025], ["Ga", 0.8346, 0.6685, 0.6056], ["Ga", 0.8302, 0.1654, 0.6049], ["N", 0.1663, 0.6601, 0.5907], ["N", 0.3281, 0.9946, 0.5928], ["N", 0.1652, 0.1643, 0.5913], ["N", 0.3336, 0.4951, 0.5918], ["N", 0.4978, 0.8275, 0.5904], ["N", 0.4909, 0.3226, 0.5915], ["N", 0.6651, 0.6643, 0.593], ["N", 0.8282, 0.9963, 0.593], ["N", 0.6665, 0.1645, 0.5894], ["N", 0.8293, 0.4993, 0.5919], ["N", 0.9988, 0.8329, 0.5912], ["N", 0.9954, 0.3287, 0.5908], ["Ga", 0.1671, 0.6657, 0.549], ["Ga", 0.3321, 0.0001, 0.5498], ["Ga", 0.1672, 0.167, 0.5496], ["Ga", 0.3335, 0.499, 0.5498], ["Ga", 0.5, 0.8319, 0.5488], ["Ga", 0.4976, 0.3319, 0.5495], ["Ga", 0.6661, 0.6662, 0.5502], ["Ga", 0.8324, 0.9994, 0.55], ["Ga", 0.6676, 0.1669, 0.5482], ["Ga", 0.8332, 0.5006, 0.5494], ["Ga", 0.9997, 0.8335, 0.5493], ["Ga", 0.9998, 0.3327, 0.5492], ["N", 0.0, 0.5, 0.5355], ["N", 0.1667, 0.8333, 0.5355], ["N", 0.0, 0.0, 0.5355], ["N", 0.1667, 0.3333, 0.5355], ["N", 0.3333, 0.6667, 0.5355], ["N", 0.3333, 0.1667, 0.5355], ["N", 0.5, 0.5, 0.5355], ["N", 0.6667, 0.8333, 0.5355], ["N", 0.5, 0.0, 0.5355], ["N", 0.6667, 0.3333, 0.5355], ["N", 0.8333, 0.6667, 0.5355], ["N", 0.8333, 0.1667, 0.5355], ["Ga", 0.0, 0.5, 0.4933], ["Ga", 0.1667, 0.8333, 0.4933], ["Ga", 0.0, 0.0, 0.4933], ["Ga", 0.1667, 0.3333, 0.4933], ["Ga", 0.3333, 0.6667, 0.4933], ["Ga", 0.3333, 0.1667, 0.4933], ["Ga", 0.5, 0.5, 0.4933], ["Ga", 0.6667, 0.8333, 0.4933], ["Ga", 0.5, 0.0, 0.4933], ["Ga", 0.6667, 0.3333, 0.4933], ["Ga", 0.8333, 0.6667, 0.4933], ["Ga", 0.8333, 0.1667, 0.4933], ["N", 0.1667, 0.6667, 0.4794], ["N", 0.3333, 1.0, 0.4794], ["N", 0.1667, 0.1667, 0.4794], ["N", 0.3333, 0.5, 0.4794], ["N", 0.5, 0.8333, 0.4794], ["N", 0.5, 0.3333, 0.4794], ["N", 0.6667, 0.6667, 0.4794], ["N", 0.8333, 1.0, 0.4794], ["N", 0.6667, 0.1667, 0.4794], ["N", 0.8333, 0.5, 0.4794], ["N", 0.0, 0.8333, 0.4794], ["N", 1.0, 0.3333, 0.4794], ["Ga", 0.1667, 0.6667, 0.4372], ["Ga", 0.3333, 1.0, 0.4372], ["Ga", 0.1667, 0.1667, 0.4372], ["Ga", 0.3333, 0.5, 0.4372], ["Ga", 0.5, 0.8333, 0.4372], ["Ga", 0.5, 0.3333, 0.4372], ["Ga", 0.6667, 0.6667, 0.4372], ["Ga", 0.8333, 1.0, 0.4372], ["Ga", 0.6667, 0.1667, 0.4372], ["Ga", 0.8333, 0.5, 0.4372], ["Ga", 0.0, 0.8333, 0.4372], ["Ga", 1.0, 0.3333, 0.4372], ["N", 0.0, 0.5, 0.4234], ["N", 0.1667, 0.8333, 0.4234], ["N", 0.0, 0.0, 0.4234], ["N", 0.1667, 0.3333, 0.4234], ["N", 0.3333, 0.6667, 0.4234], ["N", 0.3333, 0.1667, 0.4234], ["N", 0.5, 0.5, 0.4234], ["N", 0.6667, 0.8333, 0.4234], ["N", 0.5, 0.0, 0.4234], ["N", 0.6667, 0.3333, 0.4234], ["N", 0.8333, 0.6667, 0.4234], ["N", 0.8333, 0.1667, 0.4234], ["Ga", 0.0, 0.5, 0.3812], ["Ga", 0.1667, 0.8333, 0.3812], ["Ga", 0.0, 0.0, 0.3812], ["Ga", 0.1667, 0.3333, 0.3812], ["Ga", 0.3333, 0.6667, 0.3812], ["Ga", 0.3333, 0.1667, 0.3812], ["Ga", 0.5, 0.5, 0.3812], ["Ga", 0.6667, 0.8333, 0.3812], ["Ga", 0.5, 0.0, 0.3812], ["Ga", 0.6667, 0.3333, 0.3812], ["Ga", 0.8333, 0.6667, 0.3812], ["Ga", 0.8333, 0.1667, 0.3812], ["N", 0.1667, 0.6667, 0.3674], ["N", 0.3333, 1.0, 0.3674], ["N", 0.1667, 0.1667, 0.3674], ["N", 0.3333, 0.5, 0.3674], ["N", 0.5, 0.8333, 0.3674], ["N", 0.5, 0.3333, 0.3674], ["N", 0.6667, 0.6667, 0.3674], ["N", 0.8333, 1.0, 0.3674], ["N", 0.6667, 0.1667, 0.3674], ["N", 0.8333, 0.5, 0.3674], ["N", 0.0, 0.8333, 0.3674], ["N", 1.0, 0.3333, 0.3674], ["H", 0.3333, 1.0, 0.3454], ["H", 0.1667, 0.1667, 0.3454], ["H", 0.3333, 0.5, 0.3454], ["H", 0.5, 0.8333, 0.3454], ["H", 0.6667, 0.6667, 0.3454], ["H", 0.6667, 0.1667, 0.3454], ["H", 0.8333, 0.5, 0.3454], ["H", 0.0, 0.8333, 0.3454], ["H", 1.0, 0.3333, 0.3454], ["Ga", 0.0, 0.5049, 0.9989], ["Ga", 0.1699, 0.8364, 0.0009], ["Ga", 0.0092, 0.0037, 0.0023], ["Ga", 0.1699, 0.3397, 0.9996], ["Ga", 0.335, 0.6701, 0.9995], ["Ga", 0.3387, 0.1721, 0.0016], ["Ga", 0.501, 0.5041, 0.9997], ["Ga", 0.6661, 0.8382, 0.0003], ["Ga", 0.5033, 0.0024, 0.9985], ["Ga", 0.6714, 0.3418, 0.0001], ["Ga", 0.8359, 0.6747, 0.0003], ["Ga", 0.8375, 0.1703, 0.0009], ["N", 0.1686, 0.6686, 0.0137], ["N", 0.3378, 0.0039, 0.014], ["N", 0.173, 0.175, 0.014], ["N", 0.3359, 0.5047, 0.0138], ["N", 0.5001, 0.8365, 0.0138], ["N", 0.5044, 0.3399, 0.0143], ["N", 0.6667, 0.6715, 0.0133], ["N", 0.8372, 0.0022, 0.0141], ["N", 0.6693, 0.1714, 0.0126], ["N", 0.8362, 0.5071, 0.0142], ["N", 0.0045, 0.8356, 0.0149], ["N", 0.0027, 0.3388, 0.0138], ["Ga", 0.1668, 0.6664, 0.0557], ["Ga", 0.3342, 0.0002, 0.0559], ["Ga", 0.1679, 0.1686, 0.0562], ["Ga", 0.3337, 0.5008, 0.0557], ["Ga", 0.4996, 0.8336, 0.0558], ["Ga", 0.501, 0.3347, 0.0561], ["Ga", 0.6665, 0.6671, 0.0557], ["Ga", 0.8335, 0.0001, 0.0561], ["Ga", 0.6665, 0.1672, 0.0554], ["Ga", 0.8342, 0.501, 0.0559], ["Ga", 0.0005, 0.833, 0.0565], ["Ga", 0.0007, 0.3347, 0.0558], ["N", 0.0, 0.5, 0.0698], ["N", 0.1667, 0.8333, 0.0698], ["N", 0.0, 0.0, 0.0698], ["N", 0.1667, 0.3333, 0.0698], ["N", 0.3333, 0.6667, 0.0698], ["N", 0.3333, 0.1667, 0.0698], ["N", 0.5, 0.5, 0.0698], ["N", 0.6667, 0.8333, 0.0698], ["N", 0.5, 0.0, 0.0698], ["N", 0.6667, 0.3333, 0.0698], ["N", 0.8333, 0.6667, 0.0698], ["N", 0.8333, 0.1667, 0.0698], ["Ga", 0.0, 0.5, 0.1121], ["Ga", 0.1667, 0.8333, 0.1121], ["Ga", 0.0, 0.0, 0.1121], ["Ga", 0.1667, 0.3333, 0.1121], ["Ga", 0.3333, 0.6667, 0.1121], ["Ga", 0.3333, 0.1667, 0.1121], ["Ga", 0.5, 0.5, 0.1121], ["Ga", 0.6667, 0.8333, 0.1121], ["Ga", 0.5, 0.0, 0.1121], ["Ga", 0.6667, 0.3333, 0.1121], ["Ga", 0.8333, 0.6667, 0.1121], ["Ga", 0.8333, 0.1667, 0.1121], ["N", 0.1667, 0.6667, 0.1259], ["N", 0.3333, 1.0, 0.1259], ["N", 0.1667, 0.1667, 0.1259], ["N", 0.3333, 0.5, 0.1259], ["N", 0.5, 0.8333, 0.1259], ["N", 0.5, 0.3333, 0.1259], ["N", 0.6667, 0.6667, 0.1259], ["N", 0.8333, 1.0, 0.1259], ["N", 0.6667, 0.1667, 0.1259], ["N", 0.8333, 0.5, 0.1259], ["N", 0.0, 0.8333, 0.1259], ["N", 1.0, 0.3333, 0.1259], ["Ga", 0.1667, 0.6667, 0.1681], ["Ga", 0.3333, 1.0, 0.1681], ["Ga", 0.1667, 0.1667, 0.1681], ["Ga", 0.3333, 0.5, 0.1681], ["Ga", 0.5, 0.8333, 0.1681], ["Ga", 0.5, 0.3333, 0.1681], ["Ga", 0.6667, 0.6667, 0.1681], ["Ga", 0.8333, 1.0, 0.1681], ["Ga", 0.6667, 0.1667, 0.1681], ["Ga", 0.8333, 0.5, 0.1681], ["Ga", 0.0, 0.8333, 0.1681], ["Ga", 1.0, 0.3333, 0.1681], ["N", 0.0, 0.5, 0.1819], ["N", 0.1667, 0.8333, 0.1819], ["N", 0.0, 0.0, 0.1819], ["N", 0.1667, 0.3333, 0.1819], ["N", 0.3333, 0.6667, 0.1819], ["N", 0.3333, 0.1667, 0.1819], ["N", 0.5, 0.5, 0.1819], ["N", 0.6667, 0.8333, 0.1819], ["N", 0.5, 0.0, 0.1819], ["N", 0.6667, 0.3333, 0.1819], ["N", 0.8333, 0.6667, 0.1819], ["N", 0.8333, 0.1667, 0.1819], ["Ga", 0.0, 0.5, 0.2241], ["Ga", 0.1667, 0.8333, 0.2241], ["Ga", 0.0, 0.0, 0.2241], ["Ga", 0.1667, 0.3333, 0.2241], ["Ga", 0.3333, 0.6667, 0.2241], ["Ga", 0.3333, 0.1667, 0.2241], ["Ga", 0.5, 0.5, 0.2241], ["Ga", 0.6667, 0.8333, 0.2241], ["Ga", 0.5, 0.0, 0.2241], ["Ga", 0.6667, 0.3333, 0.2241], ["Ga", 0.8333, 0.6667, 0.2241], ["Ga", 0.8333, 0.1667, 0.2241], ["N", 0.1667, 0.6667, 0.2379], ["N", 0.3333, 1.0, 0.2379], ["N", 0.1667, 0.1667, 0.2379], ["N", 0.3333, 0.5, 0.2379], ["N", 0.5, 0.8333, 0.2379], ["N", 0.5, 0.3333, 0.2379], ["N", 0.6667, 0.6667, 0.2379], ["N", 0.8333, 1.0, 0.2379], ["N", 0.6667, 0.1667, 0.2379], ["N", 0.8333, 0.5, 0.2379], ["N", 0.0, 0.8333, 0.2379], ["N", 1.0, 0.3333, 0.2379], ["H", 0.3333, 1.0, 0.2599], ["H", 0.1667, 0.1667, 0.2599], ["H", 0.3333, 0.5, 0.2599], ["H", 0.5, 0.8333, 0.2599], ["H", 0.6667, 0.6667, 0.2599], ["H", 0.6667, 0.1667, 0.2599], ["H", 0.8333, 0.5, 0.2599], ["H", 0.0, 0.8333, 0.2599], ["H", 1.0, 0.3333, 0.2599], ["O", 0.0243, 0.0022, 0.963], ["Zr", 0.5472, 0.8757, 0.9262], ["O", 0.3403, 0.3418, 0.9125], ["O", 0.184, 0.4834, 0.6951], ["N", 0.1506, 0.3335, 0.6458], ["O", 0.7822, 0.685, 0.8681], ["O", 0.1367, 0.6937, 0.7871], ["O", 0.6708, 0.8729, 0.9607], ["O", 0.4832, 0.6889, 0.9108], ["O", 0.8101, 0.4656, 0.8593], ["O", 0.8992, 0.2409, 0.7941], ["N", 0.8806, 0.322, 0.8954], ["Zr", 0.8722, 0.9989, 0.9434], ["Zr", 0.172, 0.6817, 0.9328], ["Zr", 0.8038, 0.8707, 0.8674], ["N", 0.6728, 0.4517, 0.9049], ["O", 0.6825, 0.0719, 0.9016], ["O", 0.4813, 0.4903, 0.9596], ["Si", 0.8512, 0.1549, 0.8914], ["Si", 0.0038, 0.7351, 0.665], ["O", 0.4047, 0.6215, 0.7538], ["Zr", 0.676, 0.6433, 0.6749], ["N", 0.3024, 0.1363, 0.8606], ["Zr", 0.0066, 0.4486, 0.7853], ["O", 0.4967, 0.1742, 0.9131], ["O", 0.189, 0.3023, 0.8578], ["Zr", 0.4796, 0.2188, 0.7604], ["Zr", 0.3636, 0.3017, 0.8362], ["Si", 0.6472, 0.1447, 0.6545], ["N", 0.1198, 0.1157, 0.7006], ["Zr", 0.2246, 0.5722, 0.7334], ["O", 0.2392, 0.7692, 0.7336], ["Si", 0.4316, 0.6003, 0.7873], ["O", 0.4522, 0.2196, 0.8067], ["O", 0.3518, 0.8553, 0.9135], ["O", 0.7967, 0.7817, 0.7044], ["O", 0.363, 0.3537, 0.6972], ["O", 0.5522, 0.4396, 0.853], ["O", 0.1734, 0.731, 0.8557], ["Zr", 0.8282, 0.457, 0.7175], ["O", 0.1375, 0.9052, 0.819], ["N", 0.5061, 0.468, 0.6476], ["N", 0.2871, 0.2441, 0.7531], ["N", 0.1645, 0.5114, 0.9098], ["Si", 0.1307, 0.0503, 0.6674], ["O", 0.0183, 0.9774, 0.8669], ["O", 0.5938, 0.1541, 0.6862], ["O", 0.6672, 0.4693, 0.6924], ["N", 0.9988, 0.5528, 0.7472], ["O", 0.6494, 0.915, 0.7905], ["Zr", 0.4503, 0.9888, 0.7175], ["Si", 0.2775, 0.2102, 0.7175], ["O", 0.8648, 0.1691, 0.9613], ["Zr", 0.666, 0.2592, 0.8861], ["O", 0.6388, 0.8096, 0.6478], ["O", 0.403, 0.0187, 0.7578], ["Si", 0.6804, 0.8145, 0.8102], ["Zr", 0.1762, 0.1737, 0.893], ["O", 0.1909, 0.8411, 0.9612], ["O", 0.976, 0.4767, 0.6434], ["O", 0.0112, 0.0201, 0.6442], ["Zr", 0.9642, 0.9289, 0.7235], ["Zr", 0.0369, 0.9645, 0.7922], ["O", 0.541, 0.9968, 0.64], ["Zr", 0.1689, 0.9288, 0.8636], ["O", 0.1733, 0.365, 0.9597], ["Zr", 0.0188, 0.5295, 0.8752], ["N", 0.9926, 0.5101, 0.9577], ["Si", 0.2177, 0.3096, 0.7765], ["Si", 0.4923, 0.7698, 0.6661], ["O", 0.8504, 0.8747, 0.8132], ["Zr", 1.0, 0.3553, 0.6685], ["Zr", 0.8439, 0.5545, 0.9366], ["O", 0.6699, 0.355, 0.7458], ["O", 0.7552, 0.8884, 0.9074], ["Zr", 0.502, 0.2913, 0.6764], ["O", 0.4469, 0.8521, 0.6875], ["O", 0.8083, 0.1819, 0.6466], ["O", 0.3667, 0.1759, 0.962], ["O", 0.4983, 0.9909, 0.9587], ["N", 0.129, 0.1856, 0.803], ["O", 0.596, 0.6611, 0.7952], ["N", 0.9832, 0.155, 0.911], ["Zr", 0.3378, 0.0097, 0.9368], ["O", 0.8625, 0.1071, 0.8583], ["O", 0.9576, 0.6241, 0.6906], ["Zr", 0.5083, 0.3451, 0.9356], ["O", 0.4218, 0.9719, 0.8237], ["O", 0.4998, 0.653, 0.6877], ["O", 0.3366, 0.6692, 0.9591], ["O", 0.124, 0.7666, 0.6421], ["O", 0.3587, 0.4311, 0.7958], ["O", 0.6236, 0.2721, 0.6411], ["Zr", 0.0094, 0.3479, 0.9362], ["Zr", 0.0194, 0.2467, 0.8312], ["N", 0.3985, 0.157, 0.7124], ["O", 0.6777, 0.3786, 0.9607], ["O", 0.363, 0.6627, 0.6444], ["O", 0.8793, 0.3239, 0.704], ["O", 0.8534, 0.6952, 0.6468], ["N", 0.1432, 0.4088, 0.7652], ["O", 0.0527, 0.4461, 0.8303], ["O", 0.637, 0.0368, 0.7331], ["O", 0.1923, 0.0059, 0.9085], ["O", 0.9081, 0.0133, 0.756], ["Si", 0.7016, 0.519, 0.8701], ["O", 0.6362, 0.8176, 0.8431], ["Zr", 0.3434, 0.5204, 0.9307], ["Zr", 0.2769, 0.7797, 0.8187], ["Zr", 0.3291, 0.4646, 0.6664], ["O", 0.6188, 0.1921, 0.8466], ["O", 0.8369, 0.6919, 0.9608], ["O", 0.3657, 0.6678, 0.8087], ["Zr", 0.7511, 0.0778, 0.7671], ["Si", 0.5354, 0.1336, 0.8168], ["N", 0.045, 0.851, 0.7549], ["Si", 0.1003, 0.7321, 0.7541], ["N", 0.0078, 0.6521, 0.906], ["O", 0.0709, 0.8887, 0.6816], ["O", 0.2894, 0.1314, 0.6506], ["O", 0.6298, 0.1597, 0.7885]]}, "definitions": "The barrier for holes is the channel's valence edge less the insulator's, and that for electrons is the insulator's conduction edge less the channel's. By our own rule, the glass's valence edge passes over one filled level for every 20 anions, which in oxides usually puts it 0.2 to 0.7 eV under the highest, and with nitrogen can put it further. Its conduction edge passes over up to as many empty levels that are spread over fewer than ten atoms.", "run_times": ["r²SCAN and HSE06 on the channel's crystal (4 atoms): 11 s on 16 vCPUs (Intel Xeon).", "melt, quench and vibrations of the glass with PET-MAD, 6 runs (104 atoms): 2,156 to 2,627 s each on 4 vCPUs (AMD EPYC).", "r²SCAN relaxation of the glass in the DFT code, 6 runs (104 atoms): 199 to 451 s each on 16 vCPUs (AMD EPYC, Intel Xeon).", "levels of the glass in the DFT code, once with HSE06 and twice with dielectric-dependent PBE0, 6 runs (104 atoms): 193 to 361 s each on 16 vCPUs (AMD EPYC, Intel Xeon).", "melt and quench of the insulator on the channel with PET-MAD, 10 runs (289 atoms): 654 to 1,839 s each on 16 vCPUs (AMD EPYC, Intel Xeon).", "r²SCAN relaxation of the stack in the DFT code, 10 runs (379 atoms): 376 to 595 s each on 16 vCPUs (AMD EPYC, Intel Xeon)."]}